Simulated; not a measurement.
{"formula": "Y6Pd2N", "space_group": "P2_1/c", "property": "electric field gradients and quadrupole couplings", "method": {"name": "r²SCAN", "program": "dft", "known_error": "In our tests on 74 crystals, none a known magnet or with a U, 83 quadrupole couplings lay typically 10% from the measured ones, but small ones can be far off, and in four salts with nearly degenerate d orbitals Fe's Mössbauer splittings were mostly 1.6 to 3 times too large."}, "notes": ["The gradients are for atoms at rest. Vzz is the tensor's principal value of largest size. A coupling is the size of eQVzz/h, for the isotope's tabulated quadrupole moment Q (Stone, IAEA, INDC(NDS)-0833, 2021). A site's number counts its element's sites in the structure's order.", "The gradients are those of the magnetic state, whose order, uneven filling of the orbitals or slight distortion can give a site a gradient or an asymmetry that the structure's symmetry forbids. Where it makes a site's atoms differ, the largest is given. An NQR line leaves out the hyperfine field of that order, which would split it."], "caution": "Some of these results are doubtful; see the notes after them.", "values": {"sites": {"Y1": {"Vzz_1e21_V_per_m2": 6.28, "asymmetry": 0.93}, "Y2": {"Vzz_1e21_V_per_m2": 6.63, "asymmetry": 0.67}, "Y3": {"Vzz_1e21_V_per_m2": 6.48, "asymmetry": 0.71}, "Pd": {"Vzz_1e21_V_per_m2": null}, "N": {"Vzz_1e21_V_per_m2": -0.5, "asymmetry": 0.61, "Vzz_axis": "at 39° to its shortest bond (to Y)", "isotope": "14N", "quadrupole_coupling_size_MHz": 0.249, "highest_NQR_line_MHz": 0.224}}}, "structure": {"cell": {"a": 6.542, "b": 6.954, "c": 11.528, "beta": 123.68}, "sites": [["Y", "4e", 0.1288, 0.03, 0.2405], ["Y", "4e", 0.2375, 0.6999, 0.0565], ["Y", "4e", 0.3587, 0.1829, 0.0556], ["Pd", "4e", 0.287, 0.0825, 0.7518], ["N", "2a", 0, 0, 0]], "relaxed_in": "r²SCAN", "starting_structure": "a calculated one from the Alexandria database"}, "ground_state": {"method": "r²SCAN", "program": "dft", "energy_above_hull_meV_per_atom": 25, "magnetic_order": "ferromagnetic", "kind_of_order_is_decided_in_this_method": false}, "notes_on_the_results": {"notes": ["In 10²¹ V/m², Vzz comes out as +7.3 (asymmetry 0.06) at Pd. That isn't given as a value, since it's what is left of large parts that cancel, on which our codes have disagreed.", "By Löwdin's projections, N's p orbital along the axis of Vzz holds 1.43 electrons, and the two across it 1.43 each on average. These counts move charge from anions to cations, so they compare only between sites with like neighbours, and to about 0.03 electron. In our tests an imbalance of under 0.2 electron followed the gradient poorly.", "At Y1, Y2 and Y3, a coarser mesh of k-points may change the gradient by up to a quarter, or by 0.04 × 10²¹ V/m² where it is small.", "Where the asymmetry is near 1, Vzz's sign and axis say little.", "The remaining notes are on the crystal's structure and ground state.", "The magnetic order is undecided, since a rougher run with opposed spins, which are slight within the atomic spheres, ended near or below parallel spins and wasn't followed up. DFT often gives a metal weak moments that the real one lacks, so this one's may not be real."]}, "run_times": {"this_property": ["r²SCAN single point with electric field gradients, 2 runs (18 atoms, spin-polarised): 1.9 min (216 k-points) and 2.4 min (480 k-points) on 16 vCPUs.", "r²SCAN single point (18 atoms, 216 k-points, spin-polarised): 86 s on 16 vCPUs (AMD EPYC).", "Together these used 91 vCPU-minutes."]}}